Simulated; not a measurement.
{"property": "core-level binding energies and their shifts (XPS)", "surface": "α-cristobalite SiO₂(101) with 4.9 single silanols per nm²", "species": "What this step leaves on the surface.", "step": "Ligand swap with a co-reactant, on α-cristobalite SiO₂(101) with 4.9 single silanols per nm²: first WF₆ binds at O–H and loses F as HF; and in this step AlMe₃ monomer swaps Me for the grafted group's F", "equation": "O–WF₅* + AlMe₃ → O–WMeF₄* + AlMe₂F", "notation": "A star marks what is bound to the surface. The atoms before a grafted atom count the surface's hydrogens that its ligands have taken, and it may be bonded to more. Me is methyl. AlMe₃ arrives as a monomer. Such compounds can form dimers or chains, and the energies leave out what it takes to part those.", "molecules": ["WF₆, tungsten hexafluoride", "AlMe₃, trimethylaluminium (TMA)"], "structure_from": "r²SCAN+rVV10 in our DFT code relaxed it, after a search with a learned potential. In that functional the step's energy is -0.36 eV, where a negative one is downhill. That doesn't show that the step occurs, and the product may have lower forms.", "series": ["Core levels after a step on α-cristobalite SiO₂(101) with 4.9 single silanols per nm²: first MF₆ binds at O–H and loses F as HF; and in this step AlMe₃ monomer swaps Me for the grafted group's F, changing the central atom M"], "slab": "The slab was cut from the bulk crystal, with two sheets of tetrahedra. Its lowest layers are held at the bulk's places, and their cut bonds are capped with H. Its top was annealed with the learned potential PET-MAD-S 1.6, and r²SCAN+rVV10 then chose among several forms. Here its cell has 64 O, 32 Si, 18 H, W, 4 F and C in all, on 1.63 nm², which makes 0.61 of the added species per nm².", "definition": "A binding energy is the energy that takes one electron out of that atom's core shell, with the other electrons relaxed and the nuclei held, as in the main line of an X-ray photoelectron spectrum (XPS). It counts from the clean face's vacuum level, with the substrate's own lines held where they are on the clean face, as spectra are aligned in practice. A measured spectrum counts from the sample's Fermi level, and so lies several eV lower, so it's the distances between the lines here, the substrate's included, that compare with one. A shift is this line less the other, so that a positive one is a higher binding energy. Its initial-state part is the change in the depth of the shell's Kohn–Sham level without a hole, and its final-state part is the rest, which is negative where the hole is better screened. Satellites, multiplets and vibrations are left out.", "method": "Plane-wave PAW DFT in VASP 6.6.1, in r²SCAN, HSE06 and PBEsol, all on that one structure, with a cutoff of 450 eV, real-space projectors, Gaussian smearing of 0.05 eV, the Γ point, and the Coulomb kernel cut off across the vacuum. The PAW files are O, Si_GW, H, W_sv_GW, F and C. Each energy is the difference of two self-consistent total energies, with and without the hole (ΔSCF). The hole is spherical and has no spin, and the rest of the core is frozen. The runs have no spin. The electron leaves the slab. Our own classical correction turns the thin slab, with a hole in every cell, into a thick solid with one hole. It treats the hole as a charge in a layered dielectric (after Komsa and Pasquarello, Phys. Rev. Lett. 110, 095505, 2013), whose permittivity is the slab's own answer to a field in r²SCAN. With a hole the bands' fillings are held, with few or no empty bands, so VASP's warnings of too few bands and of their order are expected. The energy is minimised until a step gains under 3 meV, or for at most 16 steps (twice, if those still gain over 30), in PBEsol from the ground state's orbitals, and then in each other functional from the last one's. That aims at the state which grows out of the ground state, though where the hole pulls an empty level down, electrons can drift into it. Charges are Bader's, from critic2, and count the hole's own. They're only a rough guide to a shift, since a hole makes its atom's basin swell, and the border between two atoms of one element moves easily. So a species' gain of Bader electrons overstates what the hole draws from the slab, most of all where its atom is bonded to the surface. A bond here is a distance within about 0.4 Å of the sum of two covalent radii.", "scale": "The calculation gives only differences, so each functional is made to match one measured line of each element, which no shift depends on: W 4f7/2 at 31.4 eV from the Fermi level in tungsten (as given by the X-Ray Data Booklet), with HSE06 made to match r²SCAN on a smaller cell of it; F 1s at 694.31 eV in HF gas (as given by Beach, 1985); C 1s at 290.84 eV in CH4 gas (as given by Wang and Chong, 2025); O 1s at 539.9 eV in H2O gas (as given by Ozaki et al., 2016); Si 2p3/2 at 107.1 eV in SiH4 gas (our estimate from the 107.3 eV that Ozaki et al., 2016 give for Si 2p, which we take for the doublet's centre).", "known_errors": "Our lab check was on OH, water and small molecules on oxides, half of them on TiO₂. r²SCAN missed 14 measured shifts between two lines of one element in one sample by 0.30 eV on average, or 11% of their mean size (HSE06 by 0.31 eV and PBEsol by 0.29 eV), and by 1.1 at most, and had the right sign in 14 of the 14 of 0.2 eV or more. It missed 4 distances between lines of unlike elements by 0.34 eV on average, or 0.16% (HSE06 by 0.26 eV and PBEsol by 0.53 eV), and by 0.5 at most. That met our own marks. It had no case like this one, with such a species on this sort of substrate, so these values' errors may be larger. A transition metal's own line in a compound is less sure: r²SCAN missed 6 measured shifts of Ti, Cr, Fe and Co between gases by 0.45 eV on average, or 18% (HSE06 by 0.30 eV). The scale of W is set in a metallic crystal, and carries over to other materials less well. On such scales r²SCAN's binding energies of gases were off from measurements by -0.1 to +0.1 eV for Sn, -1.2 to -0.3 eV for Ti, -1.1 to -0.3 eV for Cr, +0.3 to +0.4 eV for Fe and +0.2 to +0.9 eV for Co (at most 0.3%), and no other element was tested. A distance between such a line and another element's has that error too, and shifts between like compounds should be surer. On the molecules by which we chose the PAW files, r²SCAN's shifts differed on average from those of all-electron PySCF, whose whole core relaxes, by 0.07 eV for W (1%; 4 molecules; 0.03 eV in the final-state part alone), 0.03 eV for F (3%; 8 molecules; 0.01 eV in the final-state part alone), 0.05 eV for C (1%; 10 molecules; 0.03 eV in the final-state part alone), 0.03 eV for O (2%; 8 molecules; 0.05 eV in the final-state part alone) and 0.18 eV for Si (7%; 6 molecules; 0.11 eV in the final-state part alone). In tests on a few insulators and semiconductors, a line moved by 0.03 eV on average and 0.16 at most with the holes twice as far apart, at the same coverage (21 holes, in PBEsol); by 0.03 eV on average and 0.10 at most with a thicker slab (9 holes, in PBEsol); by 0.01 eV on average and 0.08 at most with a finer k-mesh (15 holes, in PBEsol); by 0.03 eV on average and 0.13 at most with a cutoff of 600 eV and exact projectors (9 holes, in r²SCAN). Between our thin slabs of one compound, the distance of the substrate's own lines from each other varies by up to about 0.4 eV (0.7 in SrTiO₃). No shift of a surface species from a free molecule was checked against measurements, and such a one also has the error of the face's vacuum level. The lines are for this coverage, and include the field of the species in the other cells. In three PBEsol tests outside metals, a quarter of the coverage moved a line by 0.14 to 0.37 eV, or 14 to 27% of the species' change to the vacuum level. A line also depends on its structure: bonds 0.02 Å shorter moved one molecule's Hf 4f by 0.22 eV.", "substrate": {"about": "Its own lines are of a hole on one atom near the clean slab's middle, which is only 4 Å under its outermost atoms, moved by their initial-state shifts to the mean of that element's atoms there.", "binding_energy_eV": {"Si 2p3/2": {"r²SCAN": 108.64, "HSE06": 108.69, "PBEsol": 108.4}, "O 1s": {"r²SCAN": 537.97, "HSE06": 537.95, "PBEsol": 537.94}}, "electronic_permittivity_in_the_slab's_middle_in_r²SCAN": 2.2, "change_of_the_vacuum_level_from_the_clean_face's_in_r²SCAN_eV": 0.13}, "lines": [{"line": "W 4f7/2", "atom": "W1", "which_is": "W in CH3F4W, bonded to 4 F and C, and to O of the surface", "atoms_like_it_with_itself": 1, "bond_lengths_ang": {"F": [1.85, 1.86, 1.88, 1.9], "C": [2.11], "surface O": [1.83]}, "height_over_the_clean_face's_outermost_heavy_atom_ang": 1.8, "doubt": "Its energy was slow to settle, probably as electrons drifted into a level that the hole pulls down. So every functional's value may include some or all of that transfer, and a measured line may be split, or lie higher. The functionals differ by over 1 eV, which is far more than usual.", "binding_energy_eV": {"r²SCAN": 43.07, "HSE06": 43.54, "PBEsol": 42.52}, "shifts": [{"from": "free WF6's W bonded to 6 F", "eV": {"r²SCAN": -2.8, "HSE06": -2.9, "PBEsol": -2.66}, "initial-state_part_in_r²SCAN_eV": -1.41, "final-state_part_in_r²SCAN_eV": -1.39}], "in_r²SCAN": {"bader_charge_without_and_with_the_hole_e": [3.12, 2.9], "species'_gain_of_bader_electrons_with_the_hole": 0.37, "correction_for_the_hole's_images_already_included_eV": 2.22}}, {"line": "F 1s", "atom": "F2", "which_is": "F in CH3F4W, bonded to W", "atoms_like_it_with_itself": 4, "bond_lengths_ang": {"W": [1.9]}, "hydrogen_bonds": ["accepted from O, 1.99 Å from the H"], "height_over_the_clean_face's_outermost_heavy_atom_ang": 1.9, "binding_energy_eV": {"r²SCAN": 691.29, "HSE06": 691.27, "PBEsol": 691.25}, "shifts": [{"from": "free WF6's F bonded to W", "eV": {"r²SCAN": -2.11, "HSE06": -2.18, "PBEsol": -2.09}, "initial-state_part_in_r²SCAN_eV": -1.12, "final-state_part_in_r²SCAN_eV": -0.99}], "in_r²SCAN": {"bader_charge_without_and_with_the_hole_e": [-0.62, 0.03], "species'_gain_of_bader_electrons_with_the_hole": 0.18, "range_of_the_like_atoms'_initial-state_shifts_from_this_one_eV": [-0.08, 0.38], "correction_for_the_hole's_images_already_included_eV": 2.25}}, {"line": "C 1s", "atom": "C3", "which_is": "C in CH3F4W, bonded to 3 H and W", "atoms_like_it_with_itself": 1, "bond_lengths_ang": {"H": [1.09, 1.09, 1.1], "W": [2.11]}, "height_over_the_clean_face's_outermost_heavy_atom_ang": 2.5, "binding_energy_eV": {"r²SCAN": 289.87, "HSE06": 290.01, "PBEsol": 289.83}, "shifts": [{"from": "free AlMe3's C bonded to 3 H and Al", "eV": {"r²SCAN": 0.41, "HSE06": 0.53, "PBEsol": 0.29}, "initial-state_part_in_r²SCAN_eV": 1.34, "final-state_part_in_r²SCAN_eV": -0.93}], "in_r²SCAN": {"bader_charge_without_and_with_the_hole_e": [-0.43, -1.21], "species'_gain_of_bader_electrons_with_the_hole": 0.14, "correction_for_the_hole's_images_already_included_eV": 2.3}}, {"line": "O 1s", "atom": "O4", "which_is": "surface O bonded to Si, and to W of the species", "atoms_like_it_with_itself": 1, "bond_lengths_ang": {"Si": [1.65], "species W": [1.83]}, "height_over_the_clean_face's_outermost_heavy_atom_ang": 0.1, "binding_energy_eV": {"r²SCAN": 538.44, "HSE06": 538.5, "PBEsol": 538.44}, "shifts": [{"from": "the substrate's own line", "eV": {"r²SCAN": 0.47, "HSE06": 0.55, "PBEsol": 0.5}, "initial-state_part_in_r²SCAN_eV": 1.23, "final-state_part_in_r²SCAN_eV": -0.76}], "in_r²SCAN": {"bader_charge_without_and_with_the_hole_e": [-1.27, -0.78], "correction_for_the_hole's_images_already_included_eV": 2.16}}], "agreement_of_the_functionals": {"shifts_whose_sign_they_agree_on": 4, "shifts_whose_sign_they_disagree_on": 0, "their_mean_span": "0.16 eV, or 11% of the shifts' mean size"}, "clean_face's_top_atoms'_binding_energies_in_r²SCAN_eV": ["O bonded to H and Si, 0.3 Å deep: 538.52", "O bonded to 2 Si, 1.3 Å deep: 538.13", "O bonded to 2 Si, 1.9 Å deep: 538.04", "O bonded to 2 Si, 2.9 Å deep: 537.98"], "structure": {"about": "In Å, with z along the outward normal. The atoms with lines are numbered, and the rest of the species and the slab's nearest atoms follow.", "cell_ang": [[12.857, 0.0, 0.0], [-2.052, 12.692, 0.0], [0.0, 0.0, 22.0]], "atoms": ["W1 0.00 0.00 0.00", "F2 -1.44 -1.24 0.10", "C3 1.74 0.97 0.69", "O4 0.61 0.02 -1.73", "F -0.57 0.49 1.70", "F -1.05 1.46 -0.52", "F 0.97 -1.54 0.35", "H 2.59 0.74 0.05", "H 1.96 0.73 1.73", "H 1.51 2.04 0.62", "Si 0.81 0.69 -3.22", "H -2.78 -0.93 -1.33", "H -2.66 2.52 -1.32", "O 2.08 1.67 -3.10", "O -0.53 1.49 -3.56", "O 1.01 -0.50 -4.28", "O -2.94 -0.38 -2.11", "H 1.57 -3.42 -1.63", "O -3.29 3.14 -1.71", "O 0.72 -3.58 -2.05", "O 3.19 -1.69 -3.54"]}, "run_times": ["the ground state of a slab in VASP, in PBEsol and then r²SCAN and then HSE06, with its answer to a field (120 atoms): 1,455 s on 16 vCPUs (Intel Xeon).", "a core hole of a slab in VASP, in PBEsol and then r²SCAN and then HSE06, 4 runs (120 atoms): 975 to 1,111 s each on 16 vCPUs (AMD EPYC, Intel Xeon)."]}